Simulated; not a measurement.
{"formula": "Cs4Cl3F", "space_group": "Cmmm", "property": "relaxed structure and formation energy", "method": {"name": "r²SCAN+rVV10", "program": "dft"}, "notes": ["A learned potential took the relaxation's first steps, and DFT finished it. No distortion of lower symmetry was looked for, except any that an order of spins or orbitals brings, so the crystal may be unstable against one.", "The hull is built from a list of measured and predicted phases of these elements, in the same method. Most of those were relaxed by a learned potential and then loosely by DFT, which in a few left the potential's cell as it was.", "A label such as Cs1 counts that element's sites, in the structure's order.", "The formation energy is relative to bcc Cs, Cl₂ molecules and F₂ molecules.", "The gap of a halide in r²SCAN+rVV10 is typically 25 to 35% too narrow, by our tests."], "values": {"formation_energy_eV_per_atom": -2.42, "energy_above_hull_meV_per_atom": 66, "cohesive_energy_eV_per_atom": 3.41, "band_gap_eV": 5.32, "gap_is_direct": true, "least_direct_gap_eV": 5.32, "density_g_per_cm3": 3.64, "volume_Å3_per_atom": 37.46, "magnetic_order": "none", "dimensions_of_bonding": 3, "is_polar": false, "nearest_neighbours_Å": {"Cs–F": 3.07, "Cs–Cl": 3.35}, "neighbours": {"Cs1": "2 F at 3.19 Å and 4 Cl (2 at 3.35 and 2 at 3.52 Å) [CsF₂Cl₄ octahedron, angles 84 to 96°]", "Cs2": "1 F at 3.07 Å and 5 Cl (4 at 3.36 and 1 at 3.61 Å) [CsFCl₅ octahedron, angles 85 to 95°]", "Cl1": "6 Cs (4 at 3.52 and 2 at 3.61 Å)", "Cl2": "6 Cs (2 at 3.35 and 4 at 3.36 Å)", "F": "6 Cs (2 at 3.07 and 4 at 3.19 Å)"}, "lowest_mixture_of_other_formulas": [{"formula": "CsCl", "space_group": "Pm-3m", "share_of_atoms": 0.75, "formation_energy_eV_per_atom": -2.341, "structure_is_from": "the Materials Project"}, {"formula": "CsF", "space_group": "Fm-3m", "share_of_atoms": 0.25, "formation_energy_eV_per_atom": -2.919, "structure_is_from": "the Materials Project"}], "energy_above_that_mixture_meV_per_atom": 66}, "structure": {"cell": {"a": 9.477, "b": 13.373, "c": 4.729}, "sites": [["Cs", "4g", 0.2253, 0, 0], ["Cs", "4j", 0, 0.2299, 0.5], ["Cl", "2c", 0.5, 0, 0.5], ["Cl", "4e", 0.25, 0.25, 0], ["F", "2d", 0, 0, 0.5]], "relaxed_in": "r²SCAN+rVV10", "before_relaxation": {"source": "a calculated one from the Alexandria database", "space_group": "Cmmm", "cell": {"a": 9.738, "b": 13.668, "c": 4.824}, "sites": [["Cs", "4g", 0.2275, 0, 0], ["Cs", "4j", 0, 0.2328, 0.5], ["Cl", "2c", 0.5, 0, 0.5], ["Cl", "4e", 0.25, 0.25, 0], ["F", "2d", 0, 0, 0.5]]}}, "notes_on_the_results": {"notes": ["Another structure of this formula, one from Alexandria in space group P2/c, lies 6 meV per atom below the crystal. That structure has a formation energy of −2.425 eV per atom and 38.1 Å³ per atom, and is listed with 16 atoms in its primitive cell. On its own mesh of k-points, that structure's gap is 5.3 eV in r²SCAN+rVV10.", "No moments survive from a start with parallel spins.", "The band gap is direct, at Γ."], "on_the_method": {"known_error": "On compounds with a large volume per atom in our tests, it missed measured formation enthalpies by 0.06 eV per atom and volumes by 1.7% on average. Its competing phases and elements may have used any of our builds. Put on one zero, their energies agreed within 0.13 meV per atom in nine of ten, but about one magnetic run in fifty ended in another state."}}, "run_times": {"relaxation_and_ground_state": ["The learned potential PET-MAD, first guess at the structure, which DFT may not use (8 atoms): 16 s on 4 vCPUs (AMD EPYC).", "r²SCAN+rVV10 single point (8 atoms, 32 k-points, spin-polarised): 20 s on 4 vCPUs (Intel Xeon).", "r²SCAN+rVV10 relaxation (8 atoms, 32 k-points, 6 steps): 18 s on 4 vCPUs (Intel Xeon).", "r²SCAN+rVV10 relaxation (8 atoms, 120 k-points, 2 steps): 8 s on 16 vCPUs (Intel Xeon).", "r²SCAN+rVV10 single point with band energies (8 atoms, 32 k-points, bands at 64 k-points): 10 s on 16 vCPUs (Intel Xeon).", "r²SCAN+rVV10 single point with band energies (8 atoms, 32 k-points, bands at 15 k-points): 11 s on 4 vCPUs (Intel Xeon).", "Together these used 9.1 vCPU-minutes."]}}